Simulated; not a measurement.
{"formula": "PdSeS", "space_group": "C2/m", "property": "band gap", "method": {"name": "HSE06, without phonons or spin–orbit coupling, but for the values that name the coupling", "program": "dft", "known_error": "In our tests on nine compounds of Pd, Pt or Ir without moments, none an oxide, fluoride or chloride, HSE06 missed the measured gap by 0.3 eV on average, either way."}, "notes": ["The change that spin–orbit coupling makes to the gap is from HSE06 made self-consistent with it.", "Coordinates of k are in the reciprocal axes of the conventional cell."], "caution": "Some of these results are doubtful; see the notes after them.", "values": {"band_gap_eV": 0.2, "gap_type": "direct", "valence_top_at": "zone-boundary point k = (1, 0, 0)", "conduction_bottom_at": "zone-boundary point k = (1, 0, 0)", "least_direct_gap_eV": 0.2, "band_gap_with_spin_orbit_eV": 0.18, "least_direct_gap_with_spin_orbit_eV": 0.18}, "measured": ["Measured on PdSSe (PdS2 type): band gap 0.65 eV.", "Measured on PdSeS (alloy, Pbca): band gap 0.65 eV."], "structure": {"cell": {"a": 7.747, "b": 3.562, "c": 9.014, "beta": 97.58}, "sites": [["Pd", "4i", 0.0026, 0, 0.261], ["Se", "4i", 0.3891, 0, 0.8911], ["S", "4i", 0.4083, 0, 0.4039]], "relaxed_in": "r²SCAN", "starting_structure": "a calculated one from the Alexandria database"}, "ground_state": {"method": "r²SCAN", "program": "dft", "energy_above_hull_meV_per_atom": 49, "band_gap_eV": 0.0, "magnetic_order": "none"}, "notes_on_the_results": {"notes": ["The valence bands are as high at a point near k = (0.59, 0, 0.03), to within 0.01 eV.", "In so narrow a gap the coupling may have inverted the bands, which this calculation doesn't check.", "The remaining notes are on the crystal's structure and ground state.", "Another structure of this formula, one from the Materials Project in space group P2_12_12_1, lies 40 meV per atom below the crystal.", "The ground state's bands, in r²SCAN, touch or overlap only slightly, and that functional can close a real gap."]}, "run_times": {"this_property": ["HSE06 single point with band energies, 3 runs (6 atoms, 144 k-points): from 24 s to 28 s (both of those: bands at 5 k-points) on 16 vCPUs (AMD EPYC), summing to 79 s.", "HSE06 single point (6 atoms, 144 k-points): 35 s on 16 vCPUs (Intel Xeon).", "r²SCAN+SOC single point with band energies (6 atoms, 225 k-points, with a search for the band edges over many further k-points): 11 s on 16 vCPUs (AMD EPYC).", "HSE06+SOC single point with band energies, 3 runs (6 atoms, 144 k-points): from 2.0 min (bands at 5 k-points) to 2.5 min (bands at 2 k-points) on 16 vCPUs (AMD EPYC), summing to 6.7 min.", "Together these used 2.4 vCPU-hours."]}}